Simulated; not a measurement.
{"formula": "HoIr2", "space_group": "Fd-3m", "property": "relaxed structure and ground state", "method": {"name": "vdW-DF2", "program": "VASP 6.6.1", "in_general": "The crystal is relaxed with density functional theory in VASP, a plane-wave PAW code, using vdW-DF2, a nonlocal van der Waals functional, with spin. DFT starts from a learned potential's guess (PET-MAD or PET-OMat) where that lies near the starting structure, and from the starting structure too where the guess goes far. A few collinear magnetic orders are tried wherever a moment survives, and the relaxation keeps the starting symmetry unless such an order lowers it. All this is at 0 K, for perfectly ordered crystals, without zero-point energy, spin–orbit coupling or a Hubbard U. VASP gives the energies, forces and stresses, and our own optimiser moves the atoms and the cell, with the stress corrected for the finite cutoff.", "caveats": ["Holding 4f in the core can leave false steps in formation energy against La and Lu, which keep it in the valence. We haven't measured them in vdW-DF2. A frozen 4f shell overstates the lanthanides' contraction. In our r²SCAN tests against measured cells, insulators' volumes were typically 2% too large with Pr or Nd and 1 to 2% too small with Dy to Tm, against 0.5% too large with Y, La or Lu.", "Our PAW files hold the 4f electrons of Ho in the core, as those of a trivalent ion, so its 4f moments and levels are left out unless a method treats that shell by name."]}, "notes": ["Ho is calculated as trivalent, with its 4f electrons held in the core, so their moment and levels are left out.", "Holding 4f in the core can leave false steps in formation energy against La and Lu, which keep it in the valence. We haven't measured them in vdW-DF2. A frozen 4f shell overstates the lanthanides' contraction. In our r²SCAN tests against measured cells, insulators' volumes were typically 2% too large with Pr or Nd and 1 to 2% too small with Dy to Tm, against 0.5% too large with Y, La or Lu."], "values": {"volume_Å3_per_atom": 19.42, "density_g_per_cm3": 15.66, "formation_energy_eV_per_atom": -0.899, "band_gap_eV": 0.0, "magnetic_order_without_4f_moments": "none"}, "structure": {"origin_choice": 2, "cell": {"a": 7.753}, "sites": [["Ho", "8a", 0.125, 0.125, 0.125], ["Ir", "16d", 0.5, 0.5, 0.5]], "relaxed_in": "vdW-DF2", "starting_structure": "a measured one from the Crystallography Open Database", "before_relaxation": {"space_group": "Fd-3m", "origin_choice": 2, "cell": {"a": 7.503}, "sites": [["Ho", "8a", 0.125, 0.125, 0.125], ["Ir", "16d", 0.5, 0.5, 0.5]]}}, "measured": ["Measured at an unlisted temperature: a = 7.503 Å (Felcher and Koehler, Physical Review 131, 1518, 1963; COD 1523599). The relaxed volume is 10.3% larger."], "notes_on_the_results": {"notes": ["Relaxed HoIr₂: space group Fd-3m, 6 atoms in the primitive cell, 19.42 Å³ per atom, 15.66 g/cm³", "Neighbours: Ho has 12 Ir at 3.21 Å and 4 Ho at 3.36 Å. Ir has 6 Ir at 2.74 Å and 6 Ho at 3.21 Å [icosahedron].", "Formation energy: −0.899 eV per atom, from hcp Ho (space group P6_3/mmc) and fcc Ir (space group Fm-3m).", "Magnetism: no moments. No lower state came from starting with parallel or opposed spins. Ho's 4f moment is left out, since its 4f electrons are held in the core.", "Band gap (vdW-DF2): none, so it is a metal. The density of states at the Fermi level, averaged over about 0.1 eV, is 0.55 per eV per atom."]}, "run_times": {"this_calculation": ["VASP, vdW-DF2 single point, 9 runs (6 atoms): from 24 s (4×4×4 k-mesh, spin-polarised, light settings) to 88 s (6×6×6 k-mesh, spin-polarised, light settings) on 16 vCPUs, summing to 7.7 min.", "The learned potential PET-OMat, finite-difference Hessian to precondition DFT's relaxation (6 atoms): 8 s on 4 vCPUs (Intel Xeon).", "VASP, vdW-DF2 relaxation (6 atoms, 6×6×6 k-mesh, 3 steps): 95 s on 16 vCPUs (AMD EPYC).", "VASP, vdW-DF2 single point with band energies (6 atoms, 7×7×7 k-mesh, bands at 45 k-points): 55 s on 16 vCPUs (Intel Xeon).", "Together these used 2.7 vCPU-hours."]}}